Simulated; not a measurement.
{"formula": "Ni3IrGa", "space_group": "P2_1/c", "property": "relaxed structure and formation energy", "method": {"name": "r²SCAN", "program": "dft", "known_error": "On magnetic metals in our tests, it missed measured formation enthalpies by 0.08 eV per atom and volumes by 2% on average. Its competing phases and elements may have used any of our builds. Put on one zero, their energies agreed within 0.13 meV per atom in nine of ten, but about one magnetic run in fifty ended in another state."}, "notes": ["A learned potential took the relaxation's first steps, and DFT finished it. No distortion of lower symmetry was looked for, except any that an order of spins or orbitals brings, so the crystal may be unstable against one.", "The values with spin–orbit coupling rest on a further run, with no atom moved and the spins started along c. All the others leave it out.", "The hull is built from a list of measured and predicted phases of these elements, in the same method. Most of those were relaxed by a learned potential and then loosely by DFT, which in a few left the potential's cell as it was.", "In our tests the cohesive energies of 22 transition metals missed by 0.4 eV per atom on average, and a compound carries its elements' errors in proportion.", "The states at the Fermi level are averaged over about 0.1 eV.", "A label such as Ni1 counts that element's sites, in the structure's order.", "The formation energy is relative to ferromagnetic fcc Ni, fcc Ir and α-Ga.", "Our list of phases has no other structure of this formula, so none was compared.", "r²SCAN can give a metal moments that are too large, or that the real one lacks, and can choose the wrong order."], "structure": {"cell": {"a": 6.268, "b": 5.13, "c": 8.516, "beta": 119.22}, "sites": [["Ni", "4e", -0.0011, 0.1236, 0.2497], ["Ni", "4e", 0.1976, 0.6188, 0.0444], ["Ni", "4e", 0.3978, 0.1307, 0.851], ["Ir", "4e", 0.1987, 0.1254, 0.0487], ["Ga", "4e", 0.3883, 0.6384, 0.8417]], "relaxed_in": "r²SCAN", "before_relaxation": {"source": "a calculated one from the Alexandria database", "space_group": "P2_1/c", "cell": {"a": 6.328, "b": 5.19, "c": 8.585, "beta": 119.17}, "sites": [["Ni", "4e", 0.0005, 0.1235, 0.2502], ["Ni", "4e", 0.1972, 0.6184, 0.0443], ["Ni", "4e", 0.3989, 0.1309, 0.8522], ["Ir", "4e", 0.1983, 0.1246, 0.0492], ["Ga", "4e", 0.3879, 0.6402, 0.8412]]}}, "values": {"formation_energy_eV_per_atom": -0.166, "energy_above_hull_meV_per_atom": 56, "cohesive_energy_eV_per_atom": 4.95, "band_gap_eV": 0.0, "states_at_fermi_level_per_eV_per_atom": 0.79, "unenhanced_sommerfeld_coefficient_mJ_per_K2_per_mol_of_atoms": 1.85, "density_g_per_cm3": 12.17, "volume_Å3_per_atom": 11.95, "magnetic_order": "ferromagnetic", "kind_of_order_is_decided_in_this_method": true, "net_moment_μB_per_formula_unit": 1.81, "formation_energy_with_spin_orbit_eV_per_atom": -0.17, "band_gap_with_spin_orbit_eV": 0.0, "states_at_fermi_level_with_spin_orbit_per_eV_per_atom": 0.82, "dimensions_of_bonding": 3, "is_polar": false, "nearest_neighbours_Å": {"Ni–Ga": 2.48, "Ni–Ni": 2.52, "Ni–Ir": 2.53}, "neighbours": {"Ni1": "2 Ga at 2.48 and 2.55 Å, 7 Ni at 2.52 to 2.59 Å and 3 Ir (1 at 2.56 and 2 at 2.57 Å) [cuboctahedron]", "Ni2": "6 Ni at 2.52 to 2.61 Å, 3 Ir (1 at 2.53, 1 at 2.57 and 1 at 2.60 Å) and 3 Ga (2 at 2.54 and 1 at 2.64 Å) [cuboctahedron]", "Ni3": "4 Ga at 2.53 to 2.61 Å, 3 Ir (1 at 2.54, 1 at 2.57 and 1 at 2.60 Å) and 5 Ni at 2.55 to 2.61 Å [cuboctahedron]", "Ir": "9 Ni at 2.53 to 2.60 Å, 1 Ir at 2.55 Å and 2 Ga at 2.56 and 2.59 Å [cuboctahedron]", "Ga": "9 Ni at 2.48 to 2.64 Å, 2 Ir at 2.56 and 2.59 Å and 1 Ga at 2.75 Å [cuboctahedron]"}, "lowest_mixture_of_other_formulas": [{"formula": "Ni3Ga", "space_group": "Pm-3m", "share_of_atoms": 0.8, "formation_energy_eV_per_atom": -0.278, "structure_is_from": "the Materials Project"}, {"formula": "Ir", "share_of_atoms": 0.2}], "energy_above_that_mixture_meV_per_atom": 56}, "run_times": {"relaxation_and_ground_state": ["The learned potential PET-OMat, first guess at the structure, which DFT may not use (20 atoms): 9 s on 4 vCPUs (AMD EPYC).", "r²SCAN single point (20 atoms, 36 k-points, spin-polarised): 51 s on 4 vCPUs (Intel Xeon).", "r²SCAN single point, 40 runs: from 13 s (20 atoms, 144 k-points, light settings) to 1.7 min (40 atoms, 180 k-points, spin-polarised) on 16 vCPUs, summing to 39 min.", "r²SCAN relaxation, 2 runs (spin-polarised, 5 steps): 66 s (20 atoms, 150 k-points) and 92 s (40 atoms, 80 k-points) on 16 vCPUs (Intel Xeon).", "r²SCAN single point, 5 runs (20 atoms, 144 k-points, spin-polarised, light settings): 1.7 to 7.2 min each on 16 vCPUs, summing to 20 min.", "r²SCAN single point, 4 runs (20 atoms, 144 k-points, spin-polarised, light settings): 8.0 to 11 min each on 32 vCPUs (Intel Xeon), summing to 38 min.", "r²SCAN single point with band energies (20 atoms, 360 k-points, bands at 272 k-points, spin-polarised): 2.3 min on 16 vCPUs (Intel Xeon).", "r²SCAN single point with density of states (20 atoms, 80 k-points, 640-point k-mesh for the density of states, spin-polarised): 60 s on 16 vCPUs (Intel Xeon).", "r²SCAN+SOC single point with density of states (20 atoms, 80 k-points, 640-point k-mesh for the density of states): 6.0 min on 16 vCPUs (Intel Xeon).", "Together these used 39 vCPU-hours."]}}